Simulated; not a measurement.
{"formula": "Nb6C3N", "space_group": "R3", "property": "Bader charges", "method": {"name": "r²SCAN, with Bader's analysis of the density", "program": "our DFT code", "known_error": "In our tests on over 100 crystals, our DFT code's and VASP's mean charges of an element differed by 0.01 e in the median, and by about 0.3 e at most, in perchlorates, where our DFT code's match a calculation with all the electrons."}, "notes": ["A Bader charge is not an oxidation state: in a salt it's usually smaller, and in an alloy it also counts how the atoms share the space.", "Our own script averages the atoms' charges, and gives any maximum of the density on a bond between two like atoms of a non-metal or metalloid to those atoms.", "Electrons between the atoms, as in an electride, count as an atom's unless the density has a maximum there."], "structure": {"cell": {"a": 5.427, "c": 15.123}, "sites": [["Nb", "9b", 0.0016, 0.3262, 0], ["Nb", "9b", 0.002, 0.6771, 0.4999], ["C", "3a", 0, 0, 0.091], ["C", "3a", 0, 0, 0.5909], ["C", "3a", 0, 0, 0.9093], ["N", "3a", 0, 0, 0.4084]], "relaxed_in": "r²SCAN", "starting_structure": "a calculated one from the Alexandria database"}, "values": {"mean_charges_e": {"Nb": 1.25, "C": -1.91, "N": -1.76}, "mean_basin_volumes_Å3": {"Nb": 14.1, "C": 11.3, "N": 10.2}}, "ground_state": {"method": "r²SCAN", "program": "our DFT code", "energy_above_hull_meV_per_atom": 42, "magnetic_order": "none"}, "run_times": {"this_property": ["Our DFT code, r²SCAN single point with Bader charges (10 atoms, 9×9×9 k-mesh): 12 s on 16 vCPUs (Intel Xeon)."]}}